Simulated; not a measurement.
{"formula": "Hf4AuAlN2", "space_group": "P-6m2", "property": "plasma frequency and Fermi velocity", "method": {"name": "r²SCAN", "program": "The DFT code and BoltzTraP2 26.3.1", "known_error": "In our tests on 28 metals, its plasma frequencies missed the measured ones by 13% in the median and were mostly too high, most of all in the magnets Fe and FeSn, at 1.7 and 2.6 times the measured."}, "notes": ["BoltzTraP2 interpolated the bands from 132 irreducible k-points. The sums over the Fermi surface are at 300 K, without spin–orbit coupling. The plasma frequency is Drude's, unscreened. All electrons are taken to have one mean free path λ, which isn't calculated. Correlations that make electrons heavier are left out."], "values": {"plasma_frequency_eV": 3.6, "rms_fermi_velocity_1e5_m_per_s": 5.08, "resistivity_times_mean_free_path_1e-16_ohm_m2": 20.4, "lowest_plasma_frequency_eV": 2.01, "highest_plasma_frequency_eV": 4.18, "resistivity_times_mean_free_path_along_best_axis_1e-16_ohm_m2": 15.5, "resistivity_times_mean_free_path_along_worst_axis_1e-16_ohm_m2": 55.8}, "structure": {"cell": {"a": 3.219, "c": 14.042}, "sites": [["Hf", "2g", 0, 0, 0.3383], ["Hf", "2h", "1/3", "2/3", 0.1589], ["Au", "1a", 0, 0, 0], ["Al", "1d", "1/3", "2/3", 0.5], ["N", "2i", "2/3", "1/3", 0.2463]], "relaxed_in": "r²SCAN", "starting_structure": "a calculated one from the Open Quantum Materials Database"}, "ground_state": {"method": "r²SCAN", "program": "dft", "energy_above_hull_meV_per_atom": 72, "magnetic_order": "none"}, "notes_on_the_results": {"notes": ["The plasma frequency is 4.18 eV in the ab plane and 2.01 along c, with a root mean square of 3.60. On their own k-mesh, these sums have 0.30 states per eV and atom at the Fermi level.", "The resistivity times λ is 15.5 × 10⁻¹⁶ Ω m² in the ab plane and 55.8 along c, with a harmonic mean of 20.4."]}, "run_times": {"this_property": ["r²SCAN single point with band energies, 2 runs (8 atoms, 432 k-points): 25 s (bands at 72 k-points) and 32 s (bands at 132 k-points) on 4 vCPUs (AMD EPYC).", "r²SCAN single point with band energies (8 atoms, 432 k-points, bands at 320 k-points): 18 s on 16 vCPUs (AMD EPYC).", "BoltzTraP2, band interpolation and Boltzmann transport, 2 runs (8 atoms): 4 s (4 bands, 72 irreducible k-points) and 4 s (5 bands, 132 irreducible k-points) on 4 vCPUs (AMD EPYC).", "Together these used 9.1 vCPU-minutes."]}}